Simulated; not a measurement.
{"formula": "MgRh2", "space_group": "P6_3/mmc", "property": "plasma frequency and Fermi velocity", "method": {"name": "r²SCAN", "program": "The DFT code and BoltzTraP2 26.3.1", "known_error": "In our tests on 28 metals, its plasma frequencies missed the measured ones by 13% in the median and were mostly too high, most of all in the magnets Fe and FeSn, at 1.7 and 2.6 times the measured."}, "notes": ["BoltzTraP2 interpolated the bands from 222 irreducible k-points. The sums over the Fermi surface are at 300 K, without spin–orbit coupling. The plasma frequency is Drude's, unscreened. All electrons are taken to have one mean free path λ, which isn't calculated. Correlations that make electrons heavier are left out."], "values": {"plasma_frequency_eV": 4.81, "rms_fermi_velocity_1e5_m_per_s": 4.7, "resistivity_times_mean_free_path_1e-16_ohm_m2": 10.8, "lowest_plasma_frequency_eV": 3.36, "highest_plasma_frequency_eV": 5.39, "resistivity_times_mean_free_path_along_best_axis_1e-16_ohm_m2": 9.24, "resistivity_times_mean_free_path_along_worst_axis_1e-16_ohm_m2": 16.4}, "structure": {"cell": {"a": 5.099, "c": 8.363}, "sites": [["Mg", "4f", "1/3", "2/3", 0.0692], ["Rh", "2a", 0, 0, 0], ["Rh", "6h", 0.8286, 0.6572, 0.25]], "relaxed_in": "r²SCAN", "starting_structure": "a calculated one from the Alexandria database"}, "ground_state": {"method": "r²SCAN", "program": "dft", "energy_above_hull_meV_per_atom": 19, "magnetic_order": "none"}, "notes_on_the_results": {"notes": ["The plasma frequency is 5.39 eV in the ab plane and 3.36 along c, with a root mean square of 4.81. On their own k-mesh, these sums have 0.63 states per eV and atom at the Fermi level.", "The resistivity times λ is 9.24 × 10⁻¹⁶ Ω m² in the ab plane and 16.4 along c, with a harmonic mean of 10.8."]}, "run_times": {"this_property": ["r²SCAN single point with band energies (12 atoms, 320 k-points, bands at 48 k-points): 17 s on 4 vCPUs (AMD EPYC).", "r²SCAN single point with band energies, 4 runs (12 atoms, 320 k-points): from 8 s (bands at 105 k-points) to 20 s (bands at 320 k-points) on 16 vCPUs (AMD EPYC), summing to 57 s.", "BoltzTraP2, band interpolation and Boltzmann transport, 3 runs (12 atoms, 14 bands): from 6 s (48 irreducible k-points) to 7 s (222 irreducible k-points) on 4 vCPUs (Intel Xeon), summing to 19 s.", "Together these used 18 vCPU-minutes."]}}